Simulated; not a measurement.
{"formula": "SrAg3In", "space_group": "Cm", "property": "plasma frequency and Fermi velocity", "method": {"name": "r²SCAN", "program": "The DFT code and BoltzTraP2 26.3.1", "known_error": "In our tests on 28 metals, its plasma frequencies missed the measured ones by 13% in the median and were mostly too high, most of all in the magnets Fe and FeSn, at 1.7 and 2.6 times the measured."}, "notes": ["BoltzTraP2 interpolated the bands from 1272 irreducible k-points. The sums over the Fermi surface are at 300 K, without spin–orbit coupling. The plasma frequency is Drude's, unscreened. All electrons are taken to have one mean free path λ, which isn't calculated. Correlations that make electrons heavier are left out."], "values": {"plasma_frequency_eV": 4.38, "rms_fermi_velocity_1e5_m_per_s": 6.79, "resistivity_times_mean_free_path_1e-16_ohm_m2": 19.4, "lowest_plasma_frequency_eV": 3.59, "highest_plasma_frequency_eV": 5.14, "resistivity_times_mean_free_path_along_best_axis_1e-16_ohm_m2": 14.1, "resistivity_times_mean_free_path_along_worst_axis_1e-16_ohm_m2": 27.7}, "structure": {"cell": {"a": 11.273, "b": 4.779, "c": 5.207, "beta": 119.72}, "sites": [["Sr", "2a", 0, 0, 0], ["Ag", "2a", 0.2605, 0, 0.6982], ["Ag", "2a", 0.6385, 0, 0.7318], ["Ag", "2a", 0.738, 0, 0.3371], ["In", "2a", 0.3636, 0, 0.3076]], "relaxed_in": "r²SCAN", "starting_structure": "a calculated one from the Alexandria database"}, "ground_state": {"method": "r²SCAN", "program": "dft", "energy_above_hull_meV_per_atom": 66, "magnetic_order": "none"}, "notes_on_the_results": {"notes": ["The plasma frequency is 5.14 eV along b, 4.27 at 8° from c and 3.59 at 8° from the normal to the bc plane, with a root mean square of 4.38. On their own k-mesh, these sums have 0.39 states per eV and atom at the Fermi level.", "The resistivity times λ is 14.1 × 10⁻¹⁶ Ω m² along b, 21.0 at 10° from c and 27.7 at 10° from the normal to the bc plane, with a harmonic mean of 19.4."]}, "run_times": {"this_property": ["r²SCAN single point with band energies (5 atoms, 384 k-points, bands at 172 k-points): 30 s on 4 vCPUs (AMD EPYC).", "r²SCAN single point with band energies, 4 runs (5 atoms, 384 k-points): from 15 s (bands at 320 k-points) to 31 s (bands at 1,272 k-points) on 16 vCPUs (AMD EPYC), summing to 83 s.", "BoltzTraP2, band interpolation and Boltzmann transport, 3 runs (5 atoms, 4 bands): from 9 s (172 irreducible k-points) to 14 s (1,272 irreducible k-points) on 4 vCPUs (Intel Xeon), summing to 34 s.", "Together these used 26 vCPU-minutes."]}}